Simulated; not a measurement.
{"formula": "CaTe", "space_group": "Fm-3m", "property": "the gap and the moments in a hybrid functional", "method": {"name": "a hybrid functional, starting from the crystal as relaxed in r²SCAN+rVV10", "program": "dft", "settings": {"hybrid": "r2SCANh"}, "run_in": "r²SCANh", "as_run": ["The DFT code calculated the crystal as relaxed in r²SCAN+rVV10, with no atom moved, in r²SCANh, which has 10% exact exchange at every range, with the rest of exchange and correlation from r²SCAN."], "in_general": "Bands and any moments are made self-consistent in the hybrid from the ground state's magnetic order, with atoms held and without spin–orbit coupling. The less a crystal screens, the more exact exchange it needs. In our tests against 125 nonmagnetic solids' measured gaps, HSE06 was mostly nearer where PBE0 gave under 5 eV, which averaged 0.5 too wide. PBE0 was nearer above. Beyond 6.5 eV both fell short. The DFT code gives the levels and the moments, and our own scripts find the band edges among them.", "caveats": ["Spin–orbit coupling, which is left out, may narrow this gap. In our tests on 257 tellurides, pooled over methods from PBE and r²SCAN to hybrids and G₀W₀, it took 0.2 eV off the gap in the median, and up to 0.6."]}, "notes": ["The DFT code calculated the crystal as relaxed in r²SCAN+rVV10, with no atom moved, in r²SCANh, which has 10% exact exchange at every range, with the rest of exchange and correlation from r²SCAN."], "values": {"band_gap_by_r²SCANh_in_eV": 2.43}, "structure": {"cell": {"a": 6.348}, "sites": [["Ca", "4a", 0, 0, 0], ["Te", "4b", 0.5, 0.5, 0.5]], "relaxed_in": "r²SCAN+rVV10", "starting_structure": "a measured one from the Crystallography Open Database"}, "notes_on_the_results": {"notes": ["Band gap (r²SCANh): 2.43 eV, indirect, from Γ to X. The least direct gap is 3.61 eV, at X. Spin–orbit coupling, which is left out, may narrow this gap. In our tests on 257 tellurides, pooled over methods from PBE and r²SCAN to hybrids and G₀W₀, it took 0.2 eV off the gap in the median, and up to 0.6. r²SCAN+rVV10's own gap is 1.88 eV, and its least direct gap is 3.01 eV."]}, "run_times": {"this_calculation": ["r²SCANh single point with band energies (2 atoms, 5×5×5 k-mesh, bands at 1 k-point): 5 s on 16 vCPUs (Intel Xeon)."]}}